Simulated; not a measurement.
{"formula": "HfCu2Zn3", "space_group": "P6_3/mmc", "property": "plasma frequency and Fermi velocity", "method": {"name": "r²SCAN", "program": "The DFT code and BoltzTraP2 26.3.1", "known_error": "In our tests on 28 metals, its plasma frequencies missed the measured ones by 13% in the median and were mostly too high, most of all in the magnets Fe and FeSn, at 1.7 and 2.6 times the measured."}, "notes": ["BoltzTraP2 interpolated the bands from 260 irreducible k-points. The sums over the Fermi surface are at 300 K, without spin–orbit coupling. The plasma frequency is Drude's, unscreened. All electrons are taken to have one mean free path λ, which isn't calculated. Correlations that make electrons heavier are left out."], "values": {"plasma_frequency_eV": 4.88, "rms_fermi_velocity_1e5_m_per_s": 6.04, "resistivity_times_mean_free_path_1e-16_ohm_m2": 13.8, "lowest_plasma_frequency_eV": 4.08, "highest_plasma_frequency_eV": 5.23, "resistivity_times_mean_free_path_along_best_axis_1e-16_ohm_m2": 12.1, "resistivity_times_mean_free_path_along_worst_axis_1e-16_ohm_m2": 19.4}, "structure": {"cell": {"a": 4.155, "c": 11.578}, "sites": [["Hf", "2b", 0, 0, 0.25], ["Cu", "4f", "1/3", "2/3", 0.1378], ["Zn", "2a", 0, 0, 0], ["Zn", "4f", "1/3", "2/3", 0.5912]], "relaxed_in": "r²SCAN", "starting_structure": "a calculated one from the Alexandria database"}, "ground_state": {"method": "r²SCAN", "program": "dft", "energy_above_hull_meV_per_atom": 44, "magnetic_order": "none"}, "notes_on_the_results": {"notes": ["The plasma frequency is 5.23 eV in the ab plane and 4.08 along c, with a root mean square of 4.88. On their own k-mesh, these sums have 0.36 states per eV and atom at the Fermi level.", "The resistivity times λ is 12.1 × 10⁻¹⁶ Ω m² in the ab plane and 19.4 along c, with a harmonic mean of 13.8."]}, "run_times": {"this_property": ["r²SCAN single point with band energies (12 atoms, 400 k-points, bands at 48 k-points): 33 s on 4 vCPUs (Intel Xeon).", "r²SCAN single point with band energies, 4 runs (12 atoms, 400 k-points): from 8 s (bands at 120 k-points) to 27 s (bands at 320 k-points) on 16 vCPUs, summing to 67 s.", "BoltzTraP2, band interpolation and Boltzmann transport, 3 runs (12 atoms, 8 bands): from 8 s (48 irreducible k-points) to 14 s (260 irreducible k-points) on 4 vCPUs (AMD EPYC), summing to 32 s.", "Together these used 22 vCPU-minutes."]}}